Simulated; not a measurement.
{"formula": "Hf2ZrCo", "space_group": "Cmcm", "property": "Bader charges", "method": {"name": "r²SCAN, with Bader's analysis of the density", "program": "our DFT code", "known_error": "In our tests on over 100 crystals, our DFT code's and VASP's mean charges of an element differed by 0.01 e in the median, and by about 0.3 e at most, in perchlorates, where our DFT code's match a calculation with all the electrons."}, "notes": ["A Bader charge is not an oxidation state: in a salt it's usually smaller, and in an alloy it also counts how the atoms share the space.", "Our own script averages the atoms' charges, and gives any maximum of the density on a bond between two like atoms of a non-metal or metalloid to those atoms.", "Electrons between the atoms, as in an electride, count as an atom's unless the density has a maximum there.", "The values leave out spin–orbit coupling.", "The remaining notes are on the crystal's structure and ground state.", "r²SCAN puts the magnetic metals Cr, Fe and Co too low in energy beside many of their compounds, so one that has been made can seem unstable, most of all where that element is among its competing phases."], "caution": "The crystal's structure or ground state is in some doubt; see the notes after the results.", "values": {"mean_charges_e": {"Hf": 0.59, "Zr": 0.84, "Co": -2.01}, "mean_basin_volumes_Å3": {"Hf": 19.6, "Zr": 18.2, "Co": 20.5}}, "structure": {"cell": {"a": 3.233, "b": 10.943, "c": 8.804}, "sites": [["Hf", "8f", 0, 0.1363, 0.0589], ["Zr", "4c", 0, 0.4263, 0.25], ["Co", "4c", 0, 0.7333, 0.25]], "relaxed_in": "r²SCAN", "starting_structure": "a calculated one from the Alexandria database"}, "ground_state": {"method": "r²SCAN", "program": "our DFT code", "energy_above_hull_meV_per_atom": 68, "magnetic_order": "antiferromagnetic"}, "notes_on_the_results": {"notes": ["The remaining notes are on the crystal's structure and ground state.", "DFT often gives a metal weak moments that the real one lacks, so this one's may not be real."]}, "run_times": {"this_property": ["Our DFT code, r²SCAN single point with Bader charges, 2 runs (16 atoms, 324 k-points, spin-polarised): 2.1 to 4.4 min each on 16 vCPUs (Intel Xeon)."]}}